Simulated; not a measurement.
{"subject": "A step of wet etching: the Ge–H bond of Ge(GeH₃)₂F–H, attacked in water by HF₂⁻, with 3 further water molecules", "context": "The cluster is a free molecule that stands for one site of germanium, with no lattice to hold it. The etchant is met in buffered and dilute HF. Clusters and etchants are crossed systematically, so this needn't be a workable etch, and one step's rate isn't a film's etch rate.", "cluster_smiles": "[F][Ge:1]([GeH3])([GeH3])[H:2]", "etchant_smiles": "[F-:3].F", "numbered_atoms": "1 is the centre, 2 leaves it, and 3 or an atom like it attacks. Protons on N, O, S and halogens are free to move, so the names are of the starting forms.", "total_charge": -1, "method": {"search": "A learned potential (OrbMol-v2), with a correction for the solvent that we fitted to DFT, searched at random for the complexes, intermediates and saddles, with protons passing directly or by way of the other molecules. It kept only paths on which the named etchant breaks the named bond, though a water may bind the centre too, and which leave the cluster's other bonds whole. So an attack by another of the molecules, on another bond or on a capping group may be faster. Most of that search ran on a quicker network that we taught to copy the potential, which then refined the lowest. All structures are closed shells, so no path by way of radicals, or of the solid's own electrons and holes, was searched.", "structures_and_vibrations": "B3LYP-D4 in PySCF, in a C-PCM continuum of water with SMD's radii (but at least 2 Å for metals), then converged the lowest candidates, followed each saddle downhill to both its ends by relaxations in short steps, and gave the vibrations, by differences of its forces. Its basis is def2-SVP on H to F, and def2-TZVP on heavier atoms without the main groups' f functions, with diffuse functions on N, chalcogens and halogens. Every structure, vibration and energy here is from DFT or beyond. ", "energies": "Final energies are single points by PySCF, in the def2-TZVPD basis with density fitting, in SMD's continuum of water at 25 °C, with SMD18's radii for Br and I and at least 2 Å for each metal. Elements past Kr have def2's scalar-relativistic core potentials, and there is no other relativity, no spin–orbit coupling and no counterpoise correction. The second continuum is C-PCM, with 1.2 times the van der Waals radii (1.32 Å for H, and at least 2.4 Å for metals) and no surface tensions. The values in a vacuum are on the same structures. There most ions with two or more negative charges don't bind their last electrons, which only the basis holds in. CCSD(T) is a composite estimate of its basis limit in a vacuum, with ωB97M-V's solvation energy added: Hartree–Fock in quadruple zeta, MP2's correlation extrapolated from triple and quadruple zeta (both by PySCF), and Psi4's DLPNO-CCSD(T) less its local MP2 in triple zeta, with its normal cut-offs, but for a tight one on pairs and looser ones on triples. The bases are jun-cc-pV(n+d)Z for H, B to F and Al to Cl, cc-pwCVnZ for the d block, and aug-cc-pwCVnZ less its highest diffuse shell for the heavier p block, with core potentials from Cu on. The d block's outer cores and the heavier p block's d shells are correlated, and other cores are frozen. On 14 small reactions of ours, the local approximation was 0.014 eV (0.6% of their mean size) from canonical CCSD(T) on average, and at most 0.04 eV (3%), and bound every complex a little too weakly.", "charges_and_bond_orders": "Charges, Wiberg's bond orders (both in intrinsic atomic orbitals) and frontier levels are ωB97M-V's in SMD. Atoms are numbered by their lines in that point's own structure, and angles are in degrees.", "free_energies": "A free energy adds to each method's energy the zero-point and thermal terms of a rigid rotor and harmonic oscillator, with Grimme's free-rotor entropy for soft modes, at 1 mol/L. Each state is the lowest arrangement that was found for it, with no symmetry number or entropy of conformers, so values are for one bond. Changes of conformer and of hydrogen bonds, the moves of protons away from an intermediate's centre or within the reactants' and products' complexes, and a metal's uptake of water are all taken to be fast.", "barriers_and_rates": "The barrier is the largest rise in free energy along the path, from the separate reactants, their complex, or any intermediate that is reached before that rise's top. B3LYP-D4, with estimated thermal terms, judges which minima off the path are so reached. But where such a minimum seemed deep enough to raise the barrier, and its way in lay within about 30 kJ/mol of that top, ωB97M-V at 25 °C settles it for all methods. Every method's barrier is along the path that is lowest by ωB97M-V, which needn't be its own lowest. Rates are Eyring's, with no tunnelling or recrossing. The continuum is that of pure water at 25 °C at every temperature, which is a rough stand-in for a hot or concentrated bath, and its own entropy is counted in the energy. Bringing molecules together costs a gas's entropy here, so a barrier from the separate reactants probably grows too fast with temperature, by roughly 15 kJ/mol in 100 K, and these rates give no reliable activation energy."}, "known_errors": "These calculations missed their check against measurements, in every method. On 31 measured rates of molecules in water, ωB97M-V's barriers are 13 kJ/mol (17%) off on average, which is over a hundredfold in rate. It orders 49 of 53 clearly different pairs of molecules' rates rightly, but its differences are about as far off as the measured ones are large. Against 19 etch rates of Si, Ge and their compounds, each taken as one site's barrier, it's 27 kJ/mol (30%) off, and orders only 16 of 21 clear pairs rightly, so it doesn't predict selectivities. Its 22 activation energies are 30 kJ/mol (51%) too low on average. No molecule tested an oxidation, fluoride's attack on Si, or any bond of Si or Ge but Si–O, and nothing tested HfO₂, ZrO₂, a low-k film or any III–V compound but AlN. For bonds of Ge, ωB97M-V rightly makes SiGe slower than Si in TMAH, but with a barrier 40 kJ/mol (46%) too high. That of Ge in H₂O₂ is 57 (83%) too high, which wrongly makes it slower than Si there, though it really etches far faster. In our own tests, three new searches in place of the one, with an earlier and less thorough way of following them up, moved 102 barriers by 4 kJ/mol (6%) on average, 13 of them by over 10, and by at most 26. Converging and vibrating the structures again in a triple-zeta basis on every atom moved 21 smaller cases' barriers by 1.2 kJ/mol (1.4%) on average, and by at most 4. The forces leave out the grid's response. Adding it, on a finer grid, moved 34 structures' free energies by 0.3 kJ/mol on average (0.4% of a typical barrier), and by at most 3.", "separate_reactants": {"about": "The zero of every level is the cluster alone at 1 mol/L, and the etchant together with its waters at 1 mol/L, each in the continuum. The etchant's waters are arranged as in a further search, for forms with fewer hydrogen bonds, whose softer vibrations lower the free energy. ", "cluster": {"centre": "Ge2", "centre's_charge": 0.63, "centre's_neighbours": [{"atoms": "Ge2–H5", "group": "H, which leaves", "length_ang": 1.546, "bond_order": 0.94, "charge": -0.09}, {"atoms": "Ge2–F1", "group": "F", "length_ang": 1.829, "bond_order": 0.57, "charge": -0.62, "hydrogen_bonds_accepted": 0, "angle_from_the_leaving_atom": 102}, {"atoms": "Ge2–Ge3", "group": "GeH₃", "length_ang": 2.442, "bond_order": 0.97, "charge": 0.28, "angle_from_the_leaving_atom": 113}, {"atoms": "Ge2–Ge4", "group": "GeH₃", "length_ang": 2.442, "bond_order": 0.97, "charge": 0.28, "angle_from_the_leaving_atom": 113}], "highest_filled_eV": -9.342, "lowest_empty_eV": 1.012}, "etchant_with_its_waters": {"molecules": "HF₂⁻ + 3 H₂O", "highest_filled_eV": -11.33, "imaginary_modes_counted_as_real_per_cm": ["52i"]}}, "mechanism": "associative: the centre takes a new group, and the bond breaks afterwards", "lowest_path_found": [{"point": "the reactants' complex", "molecules": "Ge₃H₇F + HF₂⁻ + 3 H₂O", "free_energy_at_25_C_kJ_per_mol": {"ωB97M-V": 35.1, "PBE0-D3(BJ)": 34.6, "r²SCAN-D4": 31.8, "LC-ωPBE-D3(BJ)": 36.7, "ωB97M-V in C-PCM": 27.2}, "energy_without_thermal_terms_by_ωB97M-V_kJ_per_mol": -30.0, "centre": "Ge2", "centre's_charge": 0.61, "centre's_neighbours": [{"atoms": "Ge2–H5", "group": "H, which leaves", "length_ang": 1.539, "bond_order": 0.94, "charge": -0.09}, {"atoms": "Ge2–F1", "group": "F", "length_ang": 1.865, "bond_order": 0.51, "charge": -0.65, "hydrogen_bonds_accepted": 0, "angle_from_the_leaving_atom": 98}, {"atoms": "Ge2–Ge3", "group": "GeH₃", "length_ang": 2.438, "bond_order": 0.97, "charge": 0.27, "angle_from_the_leaving_atom": 117}, {"atoms": "Ge2–Ge4", "group": "GeH₃", "length_ang": 2.438, "bond_order": 0.97, "charge": 0.27, "angle_from_the_leaving_atom": 116}], "imaginary_modes_counted_as_real_per_cm": ["4i"]}, {"point": "held point 1", "what": "No lower saddle was found for this part, in which Ge2–F7 forms. In its place this is the structure relaxed with Ge2–F7 held apart, from which DFT falls to the bonded side when it's let go.", "force_left_on_that_bond_eV_per_ang": 0.09, "free_energy_at_25_C_kJ_per_mol": {"ωB97M-V": 41.6, "PBE0-D3(BJ)": 44.5, "r²SCAN-D4": 39.3, "LC-ωPBE-D3(BJ)": 43.0, "ωB97M-V in C-PCM": 50.0}, "energy_without_thermal_terms_by_ωB97M-V_kJ_per_mol": -24.7, "centre": "Ge2", "centre's_charge": 0.59, "centre's_neighbours": [{"atoms": "Ge2–H5", "group": "H, which leaves", "length_ang": 1.54, "bond_order": 0.94, "charge": -0.08}, {"atoms": "Ge2–F1", "group": "F", "length_ang": 1.852, "bond_order": 0.54, "charge": -0.59, "hydrogen_bonds_accepted": 1, "angle_from_the_leaving_atom": 100}, {"atoms": "Ge2–Ge3", "group": "GeH₃", "length_ang": 2.443, "bond_order": 0.97, "charge": 0.28, "angle_from_the_leaving_atom": 114}, {"atoms": "Ge2–Ge4", "group": "GeH₃", "length_ang": 2.445, "bond_order": 0.97, "charge": 0.27, "angle_from_the_leaving_atom": 116}, {"atoms": "Ge2–F7", "group": "F", "length_ang": 3.367, "bond_order": 0, "charge": -0.65, "hydrogen_bonds_accepted": 2, "angle_from_the_leaving_atom": 66}]}, {"point": "intermediate 1", "what": "an adduct", "molecules": "Ge₃H₈F₃⁻ + 3 H₂O", "free_energy_at_25_C_kJ_per_mol": {"ωB97M-V": 29.9, "PBE0-D3(BJ)": 36.2, "r²SCAN-D4": 28.4, "LC-ωPBE-D3(BJ)": 35.3, "ωB97M-V in C-PCM": 22.6}, "energy_without_thermal_terms_by_ωB97M-V_kJ_per_mol": -41.8, "centre": "Ge2", "centre's_charge": 0.6, "centre's_neighbours": [{"atoms": "Ge2–H5", "group": "H, which leaves", "length_ang": 1.536, "bond_order": 0.94, "charge": -0.09}, {"atoms": "Ge2–F1", "group": "F", "length_ang": 1.908, "bond_order": 0.46, "charge": -0.64, "hydrogen_bonds_accepted": 1, "angle_from_the_leaving_atom": 95}, {"atoms": "Ge2–Ge3", "group": "GeH₃", "length_ang": 2.437, "bond_order": 0.97, "charge": 0.26, "angle_from_the_leaving_atom": 119}, {"atoms": "Ge2–Ge4", "group": "GeH₃", "length_ang": 2.433, "bond_order": 0.97, "charge": 0.28, "angle_from_the_leaving_atom": 117}, {"atoms": "Ge2–F6", "group": "F", "length_ang": 2.36, "bond_order": 0.17, "charge": -0.62, "hydrogen_bonds_accepted": 2, "angle_from_the_leaving_atom": 81}]}, {"point": "saddle 1", "what": "Between the two ends of its descents, Ge2–H5 breaks and H17 moves from F7 to H5.", "unstable_mode_per_cm": "509i", "that_mode_mostly_changes": ["F7–H17", "H5–H17", "Ge2–H5"], "free_energy_at_25_C_kJ_per_mol": {"ωB97M-V": 128.0, "PBE0-D3(BJ)": 124.3, "r²SCAN-D4": 106.5, "LC-ωPBE-D3(BJ)": 138.5, "ωB97M-V in C-PCM": 126.6}, "energy_without_thermal_terms_by_ωB97M-V_kJ_per_mol": 58.3, "centre": "Ge2", "centre's_charge": 0.86, "centre's_neighbours": [{"atoms": "Ge2–H5", "group": "H₂, which leaves", "length_ang": 1.948, "bond_order": 0.33, "charge": -0.26}, {"atoms": "Ge2–F1", "group": "F", "length_ang": 1.915, "bond_order": 0.44, "charge": -0.63, "hydrogen_bonds_accepted": 1, "angle_from_the_leaving_atom": 170}, {"atoms": "Ge2–Ge3", "group": "GeH₃", "length_ang": 2.444, "bond_order": 0.94, "charge": 0.3, "angle_from_the_leaving_atom": 85}, {"atoms": "Ge2–Ge4", "group": "GeH₃", "length_ang": 2.446, "bond_order": 0.93, "charge": 0.28, "angle_from_the_leaving_atom": 89}, {"atoms": "Ge2–F6", "group": "F", "length_ang": 1.832, "bond_order": 0.55, "charge": -0.58, "hydrogen_bonds_accepted": 1, "angle_from_the_leaving_atom": 83}], "other_changing_bonds": [{"atoms": "H5–H17", "length_ang": 0.986, "bond_order": 0.45}, {"atoms": "F7–H17", "length_ang": 1.187, "bond_order": 0.36}]}, {"point": "the products' complex", "molecules": "Ge₃H₆F₃⁻ + H₂ + 3 H₂O", "free_energy_at_25_C_kJ_per_mol": {"ωB97M-V": 3.2, "PBE0-D3(BJ)": 22.6, "r²SCAN-D4": -1.1, "LC-ωPBE-D3(BJ)": 16.6, "ωB97M-V in C-PCM": -3.7}, "energy_without_thermal_terms_by_ωB97M-V_kJ_per_mol": -51.1, "centre": "Ge2", "centre's_charge": 1.03, "centre's_neighbours": [{"atoms": "Ge2–H5", "group": "H₂, which leaves", "length_ang": 4.344, "bond_order": 0, "charge": 0.01}, {"atoms": "Ge2–F1", "group": "F", "length_ang": 1.998, "bond_order": 0.36, "charge": -0.66, "hydrogen_bonds_accepted": 1}, {"atoms": "Ge2–Ge3", "group": "GeH₃", "length_ang": 2.447, "bond_order": 0.93, "charge": 0.25}, {"atoms": "Ge2–Ge4", "group": "GeH₃", "length_ang": 2.445, "bond_order": 0.93, "charge": 0.26}, {"atoms": "Ge2–F6", "group": "F", "length_ang": 1.814, "bond_order": 0.58, "charge": -0.61, "hydrogen_bonds_accepted": 0}, {"atoms": "Ge2–F7", "group": "F", "length_ang": 1.965, "bond_order": 0.39, "charge": -0.66, "hydrogen_bonds_accepted": 1}], "imaginary_modes_counted_as_real_per_cm": ["34i"]}], "barrier": {"at_25_C_kJ_per_mol": {"ωB97M-V": 128.0, "PBE0-D3(BJ)": 124.3, "r²SCAN-D4": 106.5, "LC-ωPBE-D3(BJ)": 138.5, "ωB97M-V in C-PCM": 126.6}, "range_over_the_methods_kJ_per_mol": 32.0, "that_range_as_percent_of_ωB97M-V's_barrier": 25, "by_ωB97M-V_it_runs": "from the separate reactants to saddle 1", "its_parts_by_ωB97M-V_kJ_per_mol": {"energy_in_a_vacuum": 15.9, "the_continuum": 42.4, "zero_point_energy": 5.0, "thermal_enthalpy": -4.5, "minus_T_times_entropy": 69.3}, "the_same_rise_by_the_structures'_B3LYP-D4_kJ_per_mol": 132.2}, "rates": [{"celsius": 25, "barrier_by_ωB97M-V_kJ_per_mol": 128.0, "log10_of_the_rate_per_second_with_1_mol_per_L_of_etchant": {"ωB97M-V": -9.6, "PBE0-D3(BJ)": -9.0, "r²SCAN-D4": -5.9, "LC-ωPBE-D3(BJ)": -11.5, "ωB97M-V in C-PCM": -9.4}, "log10_of_the_dilute_rate_constant_from_the_separate_reactants_by_ωB97M-V_L_per_mol_s": -9.6}, {"celsius": 80, "barrier_by_ωB97M-V_kJ_per_mol": 140.1, "log10_of_the_rate_per_second_with_1_mol_per_L_of_etchant": {"ωB97M-V": -7.9, "PBE0-D3(BJ)": -7.3, "r²SCAN-D4": -4.7, "LC-ωPBE-D3(BJ)": -9.4, "ωB97M-V in C-PCM": -7.7}}], "another_path": {"mechanism": "direct: no adduct of the new group was found to lie on the path", "points": ["the reactants' complex", {"point": "saddle 2", "what": "Between the two ends of its descents, Ge2–F6 forms, Ge2–F7 forms, Ge2–H5 breaks and H17 moves from F7 to H5.", "unstable_mode_per_cm": "614i", "that_mode_mostly_changes": ["F7–H17", "H5–H17", "Ge2–H5"], "free_energy_at_25_C_kJ_per_mol": {"ωB97M-V": 129.8, "PBE0-D3(BJ)": 132.0, "r²SCAN-D4": 113.1, "LC-ωPBE-D3(BJ)": 139.0, "ωB97M-V in C-PCM": 133.0}, "energy_without_thermal_terms_by_ωB97M-V_kJ_per_mol": 64.9, "centre": "Ge2", "centre's_charge": 0.84, "centre's_neighbours": [{"atoms": "Ge2–H5", "group": "H₂, which leaves", "length_ang": 1.956, "bond_order": 0.33, "charge": -0.24}, {"atoms": "Ge2–F1", "group": "F", "length_ang": 1.815, "bond_order": 0.58, "charge": -0.6, "hydrogen_bonds_accepted": 0, "angle_from_the_leaving_atom": 84}, {"atoms": "Ge2–Ge3", "group": "GeH₃", "length_ang": 2.452, "bond_order": 0.93, "charge": 0.3, "angle_from_the_leaving_atom": 90}, {"atoms": "Ge2–Ge4", "group": "GeH₃", "length_ang": 2.452, "bond_order": 0.93, "charge": 0.29, "angle_from_the_leaving_atom": 89}, {"atoms": "Ge2–F6", "group": "F", "length_ang": 1.967, "bond_order": 0.39, "charge": -0.62, "hydrogen_bonds_accepted": 2, "angle_from_the_leaving_atom": 174}, {"atoms": "Ge2–F7", "group": "FH", "length_ang": 3.272, "bond_order": 0.04, "charge": -0.64, "hydrogen_bonds_accepted": 1, "angle_from_the_leaving_atom": 40}], "other_changing_bonds": [{"atoms": "H5–H17", "length_ang": 0.99, "bond_order": 0.45}, {"atoms": "F7–H17", "length_ang": 1.184, "bond_order": 0.36}]}, "the products' complex"], "barrier_at_25_C_kJ_per_mol": {"ωB97M-V": 129.8, "PBE0-D3(BJ)": 132.0, "r²SCAN-D4": 113.1, "LC-ωPBE-D3(BJ)": 139.0, "ωB97M-V in C-PCM": 133.0}}, "other_minima": [{"point": "intermediate 2", "what": "an adduct", "molecules": "Ge₃H₉OF + HF₂⁻ + 2 H₂O", "free_energy_at_25_C_kJ_per_mol": {"ωB97M-V": 34.1, "PBE0-D3(BJ)": 37.7, "r²SCAN-D4": 30.3, "LC-ωPBE-D3(BJ)": 37.6, "ωB97M-V in C-PCM": 29.2}, "energy_without_thermal_terms_by_ωB97M-V_kJ_per_mol": -37.7, "centre": "Ge2", "centre's_charge": 0.58, "centre's_neighbours": [{"atoms": "Ge2–H5", "group": "H, which leaves", "length_ang": 1.541, "bond_order": 0.94, "charge": -0.08}, {"atoms": "Ge2–F1", "group": "F", "length_ang": 1.899, "bond_order": 0.47, "charge": -0.63, "hydrogen_bonds_accepted": 1, "angle_from_the_leaving_atom": 97}, {"atoms": "Ge2–Ge3", "group": "GeH₃", "length_ang": 2.442, "bond_order": 0.97, "charge": 0.27, "angle_from_the_leaving_atom": 115}, {"atoms": "Ge2–Ge4", "group": "GeH₃", "length_ang": 2.437, "bond_order": 0.97, "charge": 0.28, "angle_from_the_leaving_atom": 115}, {"atoms": "Ge2–O9", "group": "OH₂", "length_ang": 2.535, "bond_order": 0.16, "charge": -0.77, "hydrogen_bonds_accepted": 0, "angle_from_the_leaving_atom": 81}]}], "net_reaction": {"about": "That bond's reaction with the neutral reagent, between separate molecules in the continuum with no explicit water, each at 1 mol/L but for water, which is pure. Against eight measured equilibria, ωB97M-V's net reactions are 28 kJ/mol (109%) too favourable for the four in which HF replaces a borate's OH, and 6 (47%) off on average for the rest. Against the NBS tables (Wagman et al., J. Phys. Chem. Ref. Data 11, Suppl. 2, 1982), ωB97M-V in SMD hydrates a lone HF 14 kJ/mol (43%) too weakly, and a water 4 kJ/mol (16%) too strongly, which by itself makes the side with HF too high.", "smiles": "F + [F][GeH]([GeH3])[GeH3] >> [F][Ge]([F])([GeH3])[GeH3] + [H][H]", "free_energy_at_25_C_kJ_per_mol": {"ωB97M-V": -46.9, "PBE0-D3(BJ)": -38.7, "r²SCAN-D4": -53.8, "LC-ωPBE-D3(BJ)": -40.5, "CCSD(T)": -39.3, "ωB97M-V in C-PCM": -44.7}, "energy_without_thermal_terms_by_ωB97M-V_kJ_per_mol": -43.3}, "other_saddles_or_held_points": {"about": "These are the structures' own B3LYP-D4 energies, with no thermal terms, above the reactants' complex. None is on the paths above.", "list": [{"between": ["the reactants' complex", "intermediate 2"], "is_a_saddle": false, "energy_kJ_per_mol": 5.1, "changing_bonds_ang": ["Ge–O 3.46"]}]}, "starts_in_the_search": 9153, "series": ["Ge–H, with F or GeH₃ on the centre, in which what changes is the number of GeH₃ groups on the centre", "MF–H with two M′H₃ groups, in which what changes is the elements M and M′", "Ge(GeH₃)₂F–H with each etchant"], "structures_ang": {"the separate cluster": ["F 1.054 2.004 -0.626", "Ge 0.324 0.703 0.434", "Ge -2.019 0.605 -0.248", "Ge 1.699 -1.270 0.008", "H 0.530 1.302 1.844", "H -2.104 0.180 -1.725", "H -2.745 -0.435 0.626", "H -2.685 1.982 -0.069", "H 3.180 -0.958 0.292", "H 1.537 -1.699 -1.462", "H 1.228 -2.412 0.928"], "the reactants' complex": ["F 2.726 1.598 -1.252", "Ge 1.101 0.744 -0.927", "Ge -0.442 2.366 -1.891", "Ge 1.463 -1.362 -2.102", "H 1.186 0.694 0.609", "F -0.341 0.863 3.679", "F 0.415 -1.285 3.498", "O -1.141 -0.429 -0.219", "O -2.046 1.469 1.633", "O -0.206 -2.494 1.243", "H -0.872 3.412 -0.845", "H 0.262 3.092 -3.056", "H -1.695 1.654 -2.434", "H 1.813 -2.495 -1.116", "H 0.193 -1.758 -2.878", "H 2.629 -1.203 -3.100", "H 0.031 -0.185 3.592", "H -0.854 -1.233 0.292", "H -1.682 -0.755 -0.953", "H -1.786 0.821 0.944", "H -1.440 1.275 2.380", "H 0.059 -2.058 2.094", "H 0.628 -2.731 0.808"], "held point 1": ["F -1.484 -0.486 2.059", "Ge -0.909 0.055 0.384", "Ge -2.637 1.635 -0.316", "Ge 1.333 0.886 0.891", "H -0.968 -1.295 -0.355", "F 1.385 -1.667 -2.154", "F 0.194 0.175 -2.795", "O 1.936 -2.744 0.302", "O 0.061 -2.751 2.452", "O 0.468 2.757 -2.192", "H -2.783 1.601 -1.848", "H -2.255 3.057 0.132", "H -3.973 1.232 0.338", "H 1.247 2.398 1.174", "H 2.300 0.640 -0.276", "H 1.839 0.164 2.154", "H 0.806 -0.764 -2.453", "H 1.620 -2.302 -0.514", "H 1.218 -2.666 0.963", "H -0.527 -1.968 2.441", "H 0.601 -2.639 3.249", "H 0.160 2.893 -1.284", "H 0.368 1.788 -2.352"], "intermediate 1": ["F 1.348 -2.268 0.155", "Ge 0.861 -0.451 0.474", "Ge 0.442 0.161 -1.847", "Ge 2.887 0.326 1.574", "H -0.335 -0.796 1.375", "F 0.098 1.729 0.958", "F 1.018 3.577 -0.170", "O -2.491 1.241 0.602", "O -1.127 -3.383 -0.459", "O -2.783 -1.133 -0.787", "H -0.769 1.101 -1.983", "H 1.685 0.884 -2.409", "H 0.196 -1.106 -2.691", "H 3.958 -0.785 1.595", "H 3.453 1.543 0.817", "H 2.582 0.748 3.026", "H 0.626 2.778 0.311", "H -2.888 1.180 1.483", "H -1.538 1.452 0.764", "H -1.662 -2.563 -0.541", "H -0.224 -3.068 -0.258", "H -2.643 -0.298 -0.276", "H -2.695 -0.867 -1.714"], "saddle 1": ["F 0.310 2.460 -0.143", "Ge 0.391 0.851 0.892", "Ge 1.463 1.789 2.877", "Ge -1.926 0.176 0.491", "H 0.712 -0.881 1.726", "F 1.635 0.248 -0.310", "F 0.469 -2.793 0.724", "O 0.673 -0.596 -2.755", "O -0.445 -2.949 -1.778", "O -0.771 1.830 -2.626", "H 0.747 1.212 4.111", "H 2.939 1.353 2.883", "H 1.364 3.325 2.873", "H -1.999 -0.799 -0.693", "H -2.416 -0.522 1.773", "H -2.786 1.421 0.207", "H 0.595 -1.736 1.249", "H 0.225 -1.431 -2.482", "H 1.129 -0.310 -1.940", "H -1.406 -2.836 -1.722", "H -0.133 -2.894 -0.841", "H -0.355 0.948 -2.747", "H -0.415 2.134 -1.767"], "the products' complex": ["F 2.230 0.177 0.490", "Ge 0.372 -0.335 1.021", "Ge 0.346 -1.960 -0.807", "Ge -0.165 2.008 1.470", "H 0.330 -4.478 2.325", "F 1.083 -1.081 2.515", "F -1.409 -0.881 1.648", "O -0.945 1.549 -1.950", "O -2.818 -0.115 -0.627", "O 1.832 1.369 -1.866", "H -0.839 -2.932 -0.662", "H 1.665 -2.758 -0.751", "H 0.257 -1.248 -2.167", "H 0.684 2.961 0.609", "H -1.659 2.289 1.234", "H 0.158 2.267 2.958", "H 0.248 -4.003 1.736", "H -1.134 2.444 -1.630", "H 0.038 1.468 -1.891", "H -2.418 -0.401 0.220", "H -2.123 0.433 -1.052", "H 2.064 0.962 -0.996", "H 2.201 2.264 -1.828"], "saddle 2": ["F 2.526 0.910 1.274", "Ge 1.084 0.119 0.508", "Ge 1.862 -1.642 -1.011", "Ge -0.964 1.048 1.485", "H 1.210 -1.130 2.008", "F 1.104 1.480 -0.912", "F -0.280 -2.654 1.583", "O -1.899 -1.739 -0.413", "O -0.043 3.926 -0.753", "O -1.038 0.152 -2.361", "H 0.721 -2.609 -1.357", "H 2.987 -2.405 -0.286", "H 2.411 -0.990 -2.293", "H -1.677 -0.008 2.343", "H -0.520 2.224 2.376", "H -1.898 1.566 0.379", "H 0.537 -1.837 1.840", "H -1.316 -2.075 0.307", "H -2.658 -1.353 0.049", "H -0.905 3.758 -0.345", "H 0.376 3.039 -0.801", "H -0.336 0.702 -1.969", "H -1.285 -0.481 -1.651"], "intermediate 2": ["F 2.791 0.097 0.991", "Ge 1.184 -0.901 0.822", "Ge -0.284 0.650 2.004", "Ge 1.224 -1.230 -1.592", "H 1.638 -2.115 1.657", "F 0.185 2.236 -1.826", "F -1.929 1.372 -1.774", "O -2.789 -0.683 -0.359", "O -0.869 -2.365 0.562", "O 2.211 2.601 -0.055", "H -1.373 -0.130 2.766", "H -0.958 1.642 1.044", "H 0.565 1.442 3.020", "H 2.241 -0.270 -2.237", "H 1.659 -2.681 -1.886", "H -0.165 -1.002 -2.209", "H -0.847 1.803 -1.787", "H -3.225 -0.289 0.411", "H -2.436 0.089 -0.873", "H -1.590 -1.767 0.230", "H -1.159 -2.643 1.444", "H 1.463 2.414 -0.661", "H 2.465 1.730 0.309"]}, "run_times": ["search by a learned potential (OrbMol-v2) plus a model of solvation, 4 runs (11 to 23 atoms): 63 to 982 s each on 16 vCPUs (AMD EPYC).", "convergence of saddles, with the descents to their ends, by B3LYP-D4 in C-PCM water, in PySCF, 6 runs (23 atoms): 213 to 1,795 s each on 8 vCPUs (AMD EPYC).", "relaxation of the lowest candidates by B3LYP-D4 in C-PCM water, in PySCF, 5 runs (23 atoms): 42 to 583 s each on 8 vCPUs (AMD EPYC).", "vibrations by B3LYP-D4 in C-PCM water, in PySCF, 8 runs (11 to 23 atoms): 109 to 928 s each on 16 vCPUs (AMD EPYC, Intel Xeon).", "def2-TZVPD single points in PySCF, in four functionals in SMD water, and in ωB97M-V also in C-PCM and a vacuum, 14 runs (2 to 23 atoms): 5 to 918 s each on 4 vCPUs (AMD EPYC, Intel Xeon).", "relaxation of the lowest candidates by B3LYP-D4 in C-PCM water, in PySCF, 5 runs (2 to 12 atoms): 12 to 253 s each on 4 vCPUs (AMD EPYC).", "vibrations by B3LYP-D4 in C-PCM water, in PySCF, 4 runs (2 to 12 atoms): 4 to 311 s each on 4 vCPUs (AMD EPYC).", "search by a learned potential (OrbMol-v2) plus a model of solvation, 2 runs (2 atoms): 11 to 13 s each on 4 vCPUs (AMD EPYC)."]}